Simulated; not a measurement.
{"formula": "LaBi3Mn4O12", "space_group": "Pm", "property": "relaxed structure and formation energy", "method": {"name": "r²SCAN+U (U = 1.7 eV on Mn)", "program": "dft", "known_error": "On oxides and halides with a U in our tests, it missed measured formation enthalpies by 0.03 eV per atom and volumes by 1% on average. Its competing phases and elements may have used any of our builds. Put on one zero, their energies agreed within 0.13 meV per atom in nine of ten, but about one magnetic run in fifty ended in another state."}, "notes": ["A learned potential took the relaxation's first steps, and DFT finished it. No distortion of lower symmetry was looked for, except any that an order of spins or orbitals brings, so the crystal may be unstable against one.", "The values with spin–orbit coupling rest on a further run, with no atom moved and the spins started along c. All the others leave it out. In our tests on four compounds of Pb, formation energies lay 0.12 eV per atom below measured enthalpies on average without the coupling, and 0.03 below with it.", "The hull is built from a list of measured and predicted phases of these elements, in the same method. Most of those were relaxed by a learned potential and then loosely by DFT, which in a few left the potential's cell as it was.", "The energies of the metals with a U, and of O₂, F₂ and Cl₂, each have a shift that is fitted to measured formation enthalpies.", "A label such as Bi1 counts that element's sites, in the structure's order.", "Our list of phases has no other structure of this formula, so none was compared.", "The relaxed crystal is itself among the listed phases, one from the Materials Project.", "In our tests on oxides, the gap in r²SCAN with a U missed measured ones by 0.5 eV on average, and was about as often too wide as too narrow.", "r²SCAN+U can choose the wrong magnetic order, or give one to a crystal that really has none."], "caution": "Some of these results are doubtful; see the notes after them.", "structure": {"cell": {"a": 5.452, "b": 7.635, "c": 5.878, "beta": 90.28}, "sites": [["La", "1a", -0.0011, 0, -0.0049], ["Bi", "1a", 0.4787, 0, 0.4999], ["Bi", "1b", 0.4939, 0.5, 0.3665], ["Bi", "1b", 0.9777, 0.5, 0.8662], ["Mn", "2c", 0.4858, 0.252, 0.9324], ["Mn", "2c", 0.9862, 0.2506, 0.4349], ["O", "1a", 0.5635, 0, 0.9087], ["O", "1a", 0.8899, 0, 0.4121], ["O", "1b", 0.0803, 0.5, 0.46], ["O", "1b", 0.3894, 0.5, 0.9672], ["O", "2c", 0.1975, 0.2133, 0.751], ["O", "2c", 0.2724, 0.2048, 0.2533], ["O", "2c", 0.6976, 0.2928, 0.6153], ["O", "2c", 0.7745, 0.2936, 0.1138]], "relaxed_in": "r²SCAN+U (U = 1.7 eV on Mn)", "before_relaxation": {"source": "a calculated one from the Alexandria database", "space_group": "Pm", "cell": {"a": 5.501, "b": 7.706, "c": 5.969, "beta": 90.27}, "sites": [["La", "1a", 0, 0, 0], ["Bi", "1a", 0.4753, 0, 0.5035], ["Bi", "1b", 0.4976, 0.5, 0.3638], ["Bi", "1b", 0.9745, 0.5, 0.8637], ["Mn", "2c", 0.4858, 0.2517, 0.9324], ["Mn", "2c", 0.9869, 0.2505, 0.4356], ["O", "1a", 0.5719, 0, 0.9066], ["O", "1a", 0.8852, 0, 0.4073], ["O", "1b", 0.0858, 0.5, 0.4633], ["O", "1b", 0.3852, 0.5, 0.968], ["O", "2c", 0.1946, 0.2086, 0.7528], ["O", "2c", 0.2757, 0.2022, 0.2544], ["O", "2c", 0.695, 0.2957, 0.6144], ["O", "2c", 0.7781, 0.2958, 0.1124]]}}, "values": {"formation_energy_eV_per_atom": -2.006, "energy_above_hull_meV_per_atom": 27, "band_gap_eV": 0.29, "gap_is_direct": false, "least_direct_gap_eV": 0.36, "density_g_per_cm3": 7.99, "volume_Å3_per_atom": 12.23, "magnetic_order": "ferromagnetic", "kind_of_order_is_decided_in_this_method": true, "net_moment_μB_per_formula_unit": 16.0, "formation_energy_with_spin_orbit_eV_per_atom": -1.931, "band_gap_with_spin_orbit_eV": 0.28, "dimensions_of_bonding": 3, "is_polar": true, "nearest_neighbours_Å": {"Mn–O": 1.92, "Bi–O": 2.3, "La–O": 2.43}, "neighbours": {"La": "8 O at 2.43 to 2.65 Å [1 more O at 3.12 Å]", "Bi1, Bi2 and Bi3": "8 O at 2.30 to 2.68 Å", "Mn1": "6 O (4 at 1.92 to 1.98 and 2 at 2.22 to 2.25 Å) [MnO₆ octahedron, uneven bonds, angles 86 to 95°]", "Mn2": "6 O at 1.93 to 2.23 Å [MnO₆ octahedron, uneven bonds, angles 86 to 94°]", "O1 and O2": "2 Mn at 1.97 to 1.99 Å (148 to 154° apart), 1 La at 2.43 to 2.53 Å and 1 Bi at 2.30 to 2.45 Å", "O3 and O4": "2 Mn at 1.98 Å (147 to 149° apart) and 2 Bi at 2.32 to 2.45 Å", "O5, O6 and O8": "2 Mn (1 at 1.92 to 1.93 and 1 at 2.20 to 2.25 Å), 1 La at 2.43 to 2.65 Å and 2 Bi at 2.41 to 2.68 Å", "O7": "2 Mn at 1.93 and 2.22 Å and 3 Bi (1 at 2.42, 1 at 2.62 and 1 at 2.64 Å)"}, "shortest_distances_of_other_pairs_Å": {"Bi–Mn": 3.17, "La–Mn": 3.22, "Mn–Mn": 3.79, "La–Bi": 3.89, "Bi–Bi": 3.9}, "lowest_mixture_of_other_formulas": [{"formula": "Bi2O3", "space_group": "P2_1/c", "share_of_atoms": 0.375, "formation_energy_eV_per_atom": -1.373, "structure_is_from": "the Materials Project"}, {"formula": "LaMn2O5", "space_group": "Pbam", "share_of_atoms": 0.3, "formation_energy_eV_per_atom": -2.631, "structure_is_from": "the Materials Project"}, {"formula": "Mn3O4", "space_group": "I4_1/amd", "share_of_atoms": 0.263, "formation_energy_eV_per_atom": -2.061}, {"formula": "LaMnO3", "space_group": "Pnma", "share_of_atoms": 0.062, "formation_energy_eV_per_atom": -3.01, "structure_is_from": "the Materials Project"}], "energy_above_that_mixture_meV_per_atom": 27}, "notes_on_the_results": {"notes": ["Through its 8 O, La shares faces with 2 Mn, edges with 4 Bi and 4 Mn, and corners with 6 Bi and 2 Mn. Through its 8 O, Bi1 shares faces with 2 Mn, edges with 2 La, 2 Bi and 4 Mn, and corners with 2 La, 4 Bi and 2 Mn. Through its 8 O, Bi2 shares faces with 2 Mn, edges with 4 Bi and 4 Mn, and corners with 4 La, 2 Bi and 2 Mn. Through its 8 O, Bi3 shares faces with 2 Mn, edges with 2 La, 2 Bi and 4 Mn, and corners with 6 Bi and 2 Mn. Through its 6 O, Mn1 shares faces with 2 Bi, edges with 2 La and 2 Bi, and corners with 2 Bi and 6 Mn (Mn–O–Mn 147 to 154°). Through its 6 O, Mn2 shares faces with 1 La and 1 Bi, edges with 4 Bi, and corners with 1 La, 1 Bi and 6 Mn (Mn–O–Mn 148 to 151°).", "The formation energy is relative to double hcp La, rhombohedral Bi, Mn's fitted energy and O₂'s fitted energy.", "The gap depends on the magnetic order: on the k-points of the final runs in r²SCAN+U, an order with opposed spins at +11.2 meV per Mn has a gap about 1.0 eV wider than the given order's.", "Occupations of the d shells' natural orbitals, out of 1 for each spin, with U = 1.7 eV on Mn: Mn1, majority 1.00 × 2, 0.99, 0.96, 0.52 and minority 0.23, 0.14, 0.09, 0.08, 0.06; Mn2, majority 1.00, 0.99 × 2, 0.96, 0.52 and minority 0.23, 0.14, 0.09, 0.07, 0.06.", "The electrons with a U may settle in several states, and this is the lowest that a search found in this cell.", "The band gap is indirect, from a point near k = (0.26, 0.03, 0.11) to Γ. Both edges of the gap belong to the majority spin. The least direct gap within one spin lies at a point near k = (0.02, 0, 0.2). Here k is in the reciprocal axes of the conventional cell.", "Spin–orbit coupling changes the gap by at most a third, and on average narrows the direct gaps by under a third of the least one, so the bands are taken not to be inverted by it."]}, "run_times": {"relaxation_and_ground_state": ["The learned potential PET-OMat, first guess at the structure, which DFT may not use (20 atoms): 8 s on 4 vCPUs (Intel Xeon).", "r²SCAN+U single point, 4 runs (20 atoms, spin-polarised): from 16 s (24 k-points, light settings) to 35 s (36 k-points) on 4 vCPUs (AMD EPYC), summing to 1.7 min.", "r²SCAN+U single point, 40 runs (spin-polarised): from 15 s (20 atoms, 72 k-points, light settings) to 47 s (20 atoms, 160 k-points) on 16 vCPUs, summing to 15 min.", "r²SCAN+U search for the lowest filling of the orbitals, 2 runs (20 atoms, 12 k-points, spin-polarised, light settings): 26 to 43 s each on 4 vCPUs (AMD EPYC).", "r²SCAN+U relaxation, 4 runs (spin-polarised): from 24 s (20 atoms, 36 k-points, 6 steps) to 2.2 min (40 atoms, 80 k-points, 6 steps) on 16 vCPUs (AMD EPYC), summing to 4.5 min.", "r²SCAN+U single point with band energies, 4 runs (20 atoms, spin-polarised): from 17 s (60 k-points, bands at 20 k-points) to 66 s (160 k-points, bands at 176 k-points) on 16 vCPUs (AMD EPYC), summing to 2.2 min.", "r²SCAN+U+SOC single point with band energies, 2 runs (20 atoms, 60 k-points): 49 s (bands at 20 k-points) and 53 s (with a search for the band edges over many further k-points) on 16 vCPUs (AMD EPYC).", "Together these used 6.4 vCPU-hours."]}}